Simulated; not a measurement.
{"formula": "SrAgAs", "space_group": "P6_3/mmc", "property": "band gap", "method": {"name": "HSE06, without phonons or spin–orbit coupling, but for the values that name the coupling", "program": "dft", "known_error": "In our tests on 80 compounds of Cu or Ag, HSE06 missed the measured gap by 0.35 eV on average, and was usually too narrow."}, "notes": ["The change that spin–orbit coupling makes to the gap is from HSE06 made self-consistent with it."], "caution": "The crystal's structure or ground state is in some doubt; see the notes after the results.", "values": {"band_gap_eV": 0.36, "gap_type": "direct", "valence_top_at": "Γ", "conduction_bottom_at": "Γ", "least_direct_gap_eV": 0.36, "band_gap_with_spin_orbit_eV": 0.29, "least_direct_gap_with_spin_orbit_eV": 0.29}, "structure": {"cell": {"a": 4.537, "c": 8.383}, "sites": [["Sr", "2a", 0, 0, 0], ["Ag", "2c", "1/3", "2/3", 0.25], ["As", "2d", "1/3", "2/3", 0.75]], "relaxed_in": "r²SCAN", "starting_structure": "a calculated one from the Open Quantum Materials Database"}, "ground_state": {"method": "r²SCAN", "program": "dft", "energy_above_hull_meV_per_atom": 0, "band_gap_eV": 0.1, "magnetic_order": "none"}, "notes_on_the_results": {"notes": ["The remaining notes are on the crystal's structure and ground state.", "The crystal's relaxation began in space group Pnma with 12 atoms in the primitive cell, and ended within 0.03 Å of the higher symmetry of space group P6_3/mmc.", "Learned potentials relaxed some other structures of this formula and put them higher, and DFT didn't calculate them, so one may still be lower."]}, "run_times": {"this_property": ["HSE06 single point (6 atoms, 144 k-points): 12 s on 16 vCPUs (AMD EPYC).", "HSE06 single point with band energies, 2 runs (6 atoms, 144 k-points, bands at 3 k-points): 24 to 34 s each on 16 vCPUs (AMD EPYC).", "r²SCAN+SOC single point with band energies (6 atoms, 108 k-points, with a search for the band edges over many further k-points): 8 s on 16 vCPUs (AMD EPYC).", "HSE06+SOC single point (6 atoms, 144 k-points): 91 s on 16 vCPUs (AMD EPYC).", "HSE06+SOC single point with band energies, 2 runs (6 atoms, 144 k-points, bands at 3 k-points): 3.2 to 3.5 min each on 16 vCPUs (AMD EPYC).", "Together these used 2.5 vCPU-hours."]}}